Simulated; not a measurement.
{"formula": "Ba6BiP3", "space_group": "P2_1/m", "property": "effective masses", "method": {"name": "r²SCAN+rVV10 without spin–orbit coupling or phonons, as the bare bands' conductivity masses, averaged over each edge's carriers at 300 K", "program": "The DFT code and BoltzTraP2 26.3.1", "known_error": "Without spin–orbit coupling, masses in compounds of Tl, Pb, Bi, Po or At can be far off, and in our tests on two lead chalcogenides were about four times the measured ones or more."}, "notes": ["A carrier's mass is the harmonic mean over directions.", "The distance to the next band is the least at one k-point, among the states within 0.1 eV of the edge.", "Spin–orbit coupling on its heavy atoms can change the masses markedly.", "The remaining notes are on the crystal's structure and ground state.", "Without spin–orbit coupling, the gap in r²SCAN+rVV10 of a compound of Pb, Bi or Po can be far wider than the real one, as it is in PbTe and Bi₂Te₃.", "With spin–orbit coupling a gap in r²SCAN+rVV10 is usually too narrow, so it needn't be nearer the real one than the gap without."], "structure": {"cell": {"a": 12.933, "b": 4.862, "c": 13.396, "beta": 107.54}, "sites": [["Ba", "2e", 0.0304, 0.25, 0.3985], ["Ba", "2e", 0.1053, 0.25, 0.9461], ["Ba", "2e", 0.377, 0.25, 0.5454], ["Ba", "2e", 0.5799, 0.25, 0.9125], ["Ba", "2e", 0.7031, 0.25, 0.2414], ["Ba", "2e", 0.7829, 0.25, 0.7282], ["Bi", "2e", 0.4377, 0.25, 0.2985], ["P", "2e", 0.0415, 0.25, 0.1688], ["P", "2e", 0.3374, 0.25, 0.911], ["P", "2e", 0.8169, 0.25, 0.4945]], "relaxed_in": "r²SCAN+rVV10", "starting_structure": "a calculated one from the Alexandria database"}, "values": {"electron_mass_mₑ": 0.7, "electron_masses_by_direction_mₑ": {"along b": 0.42, "at 6° from [101]": 0.84, "at 4° from [10−1]": 1.4}, "electron_density_of_states_mass_mₑ": 0.75, "effective_density_of_conduction_states_at_300_K_per_cm3": 1.6e+19, "conduction_bottom_at": "Γ", "distance_to_the_next_conduction_band_eV": 0.07, "hole_mass_mₑ": 0.53, "hole_masses_by_direction_mₑ": {"along b": 0.2, "at 13° from the normal to the ab plane": 2.5, "at 13° from a": 4.3}, "hole_density_of_states_mass_mₑ": 0.97, "effective_density_of_valence_states_at_300_K_per_cm3": 2.4e+19, "valence_top_at": "Γ", "distance_to_the_next_valence_band_eV": 0.06}, "ground_state": {"method": "r²SCAN+rVV10", "program": "dft", "energy_above_hull_meV_per_atom": 18, "magnetic_order": "none"}, "run_times": {"this_property": ["r²SCAN+rVV10 single point with band energies, 6 runs (20 atoms, 36 k-points): from 18 s (bands at 24 k-points) to 2.5 min (bands at 320 k-points) on 16 vCPUs (AMD EPYC), summing to 8.3 min.", "BoltzTraP2, band interpolation and Boltzmann transport (20 atoms, 7 bands, 670 irreducible k-points): 11 s on 4 vCPUs (AMD EPYC).", "Together these used 2.2 vCPU-hours."]}}